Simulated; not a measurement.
{"formula": "MnSnO(PO4)", "space_group": "P-1", "property": "magnetic ground state among collinear orders", "method": {"name": "r²SCAN+U (U = 1.7 eV on Mn)", "program": "dft", "known_error": "On oxides and halides with a U in our tests, it told rightly whether a magnet has a net moment or is an antiferromagnet in 158 of 184, missed measured ordered moments by 0.3 μB on average, and gave an order to 10 of 11 that really have none. Its competing phases and elements may have used any of our builds. Put on one zero, their energies agreed within 0.13 meV per atom in nine of ten, but about one magnetic run in fifty ended in another state."}, "notes": ["The moments are spins alone, and a site's is that within a sphere whose radius is about 0.4 of its atom's shortest bond.", "A label such as O3 counts that element's sites, in the structure's order.", "The values with spin–orbit coupling rest on a further run, with no atom moved and the spins started along c. All the others leave it out.", "In our tests on oxides of divalent Mn or Ni, the gap in r²SCAN with a U was mostly too narrow, by up to 1.8 eV."], "caution": "Some of these results are doubtful; see the notes after them.", "structure": {"cell": {"a": 5.248, "b": 6.229, "c": 6.494, "alpha": 104.55, "beta": 110.14, "gamma": 97.89}, "sites": [["Mn", "2i", 0.1648, 0.1134, 0.2923], ["Sn", "2i", 0.4167, 0.7231, 0.9727], ["P", "2i", 0.1729, 0.6658, 0.3869], ["O", "2i", 0.0451, 0.4196, 0.2131], ["O", "2i", 0.0601, 0.2295, 0.5838], ["O", "2i", 0.2485, 0.0152, 0.9561], ["O", "2i", 0.335, 0.8091, 0.2846], ["O", "2i", 0.3975, 0.6726, 0.6189]], "relaxed_in": "r²SCAN+U (U = 1.7 eV on Mn)", "starting_structure": "a calculated one from the Open Quantum Materials Database"}, "values": {"magnetic_order": "antiferromagnetic", "kind_of_order_is_decided_in_this_method": true, "net_moment_μB_per_formula_unit": 0.0, "site_moments_μB": {"Mn": [4.21, -4.21], "O3": [0.04, -0.04]}, "with_spin_orbit": {"sizes_of_spin_moments_μB": {"Mn": 4.21}}, "without_it_on_the_same_k_points": {"sizes_of_spin_moments_μB": {"Mn": 4.21}}, "list_of_orders": [{"order": "the ground state's order (spins opposed in none of the Mn–Mn pairs at 3.39 Å, all at 4.09 Å, none at 4.29 Å and none at 5.01 Å)", "energy_meV_per_magnetic_atom": -4.6}, {"order": "spins opposed in all of the Mn–Mn pairs at 3.39 Å, all at 4.09 Å, all at 4.29 Å and all at 5.01 Å", "energy_meV_per_magnetic_atom": -4.2}, {"order": "spins opposed in none of the Mn–Mn pairs at 3.39 Å, all at 4.09 Å, all at 4.29 Å and all at 5.01 Å", "energy_meV_per_magnetic_atom": -3.9}, {"order": "spins opposed in none of the Mn–Mn pairs at 3.39 Å, none at 4.09 Å, all at 4.29 Å and none at 5.01 Å", "energy_meV_per_magnetic_atom": -3.5}, {"order": "parallel spins", "energy_meV_per_magnetic_atom": 0}]}, "ground_state": {"method": "r²SCAN+U", "program": "dft", "energy_above_hull_meV_per_atom": 56}, "notes_on_the_results": {"notes": ["By their coarse meshes of k-points, the list's energies can be several meV off.", "Spins are parallel out to 3.39 Å, and opposed in all of the Mn–Mn pairs at 4.09 Å and in none at 4.29 Å. The spins form (1 0 −1) layers 1.2 to 3.5 Å apart, two up and two down.", "This is the lowest state found from 16 collinear starts. The list's distances and energies, per Mn, are from rougher runs with fewer k-points, on the structure relaxed from parallel spins. With the full k-points, and relaxed only where that promised a gain, this state lies 4.6 meV per Mn below parallel spins. Relaxing this order promised next to no gain, so its structure is the one to which the parallel start relaxed. The list leaves out further states, from −3.4 up."]}}